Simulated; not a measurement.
{"formula": "Co4InSn6", "space_group": "I-42m", "property": "plasma frequency and Fermi velocity", "method": {"name": "r²SCAN", "program": "The DFT code and BoltzTraP2 26.3.1", "known_error": "In our tests on 28 metals, its plasma frequencies missed the measured ones by 13% in the median and were mostly too high, most of all in the magnets Fe and FeSn, at 1.7 and 2.6 times the measured."}, "notes": ["BoltzTraP2 interpolated the bands from 244 irreducible k-points. The sums over the Fermi surface are at 300 K, without spin–orbit coupling. The plasma frequency is Drude's, unscreened. All electrons are taken to have one mean free path λ, which isn't calculated. Correlations that make electrons heavier are left out.", "The remaining notes are on the crystal's structure and ground state.", "r²SCAN puts the magnetic metals Cr, Fe and Co too low in energy beside many of their compounds, so one that has been made can seem unstable, most of all where that element is among its competing phases. r²SCAN puts grey tin, the reference for Sn, about 0.1 eV per atom too far below white tin, the metal (against the real difference in Mehl et al., arXiv:2010.07168). So a metal's formation energy can be about 0.1 eV too high for each Sn atom, as our fit to measured intermetallics also finds, with a wide scatter. That changes its energy above the hull only where elemental Sn is a competing phase."], "structure": {"cell": {"a": 6.613, "c": 9.418}, "sites": [["Co", "8i", 0.1726, 0.1726, 0.4254], ["In", "2a", 0, 0, 0], ["Sn", "4c", 0, 0.5, 0], ["Sn", "8i", 0.1664, 0.1664, 0.7126]], "relaxed_in": "r²SCAN", "starting_structure": "a calculated one from the Alexandria database"}, "values": {"plasma_frequency_eV": 3.13, "rms_fermi_velocity_1e5_m_per_s": 3.93, "resistivity_times_mean_free_path_1e-16_ohm_m2": 21.2, "lowest_plasma_frequency_eV": 3.07, "highest_plasma_frequency_eV": 3.15, "resistivity_times_mean_free_path_along_best_axis_1e-16_ohm_m2": 20.8, "resistivity_times_mean_free_path_along_worst_axis_1e-16_ohm_m2": 21.4}, "ground_state": {"method": "r²SCAN", "program": "dft", "energy_above_hull_meV_per_atom": 95, "magnetic_order": "none"}, "notes_on_the_results": {"notes": ["The plasma frequency is 3.15 eV in the ab plane and 3.07 along c, with a root mean square of 3.13. On their own k-mesh, these sums have 0.45 states per eV and atom at the Fermi level.", "The resistivity times λ is 21.4 × 10⁻¹⁶ Ω m² in the ab plane and 20.8 along c, with a harmonic mean of 21.2."]}, "run_times": {"this_property": ["r²SCAN single point with band energies (11 atoms, 6×6×6 k-mesh, bands at 40 k-points): 30 s on 4 vCPUs (AMD EPYC).", "r²SCAN single point with band energies, 4 runs (11 atoms, 6×6×6 k-mesh): from 13 s (bands at 102 k-points) to 35 s (bands at 320 k-points) on 16 vCPUs (AMD EPYC), summing to 1.8 min.", "BoltzTraP2, band interpolation and Boltzmann transport, 3 runs (11 atoms, 6 bands): from 6 s (40 irreducible k-points) to 6 s (244 irreducible k-points) on 4 vCPUs (AMD EPYC), summing to 18 s.", "Together these used 31 vCPU-minutes."]}}